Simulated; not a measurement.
{"formula": "Cu4Au2Al", "space_group": "Cmmm", "property": "Mössbauer parameters", "of": {"nucleus": "197Au"}, "method": {"name": "r²SCAN", "program": "dft", "known_error": "Those of linear gold(I) were 11 to 38% too small, and those of square-planar gold(III) up to 1.9 mm/s off, most of all where the measured one is near zero."}, "notes": ["Spin–orbit coupling is left out, which can move the gradients at and beside Au. In our tests it moved some heavy elements' by next to nothing, and Bi's in Bi₂Se₃ by over half.", "The line was fitted to shifts from −1.47 to +2.45 mm/s, so one outside that range may be further off."], "values": {"sites": {"Au": {"isomer_shift_mm_per_s": null, "quadrupole_splitting_mm_per_s": 2.02, "Vzz_1e21_V_per_m2": 17.3, "asymmetry": 0.79, "Vzz_axis": "along c"}}}, "structure": {"cell": {"a": 6.903, "b": 8.126, "c": 3.539}, "sites": [["Cu", "4e", 0.25, 0.25, 0], ["Cu", "4j", 0, 0.2299, 0.5], ["Au", "4h", 0.2903, 0, 0.5], ["Al", "2a", 0, 0, 0]], "relaxed_in": "r²SCAN", "starting_structure": "a calculated one from the Alexandria database"}, "ground_state": {"method": "r²SCAN", "program": "dft", "energy_above_hull_meV_per_atom": 63, "magnetic_order": "none"}, "notes_on_the_results": {"notes": ["The parameters are for atoms at rest. Velocities are for the γ ray of 77.3 keV. The splitting has the sign of eQVzz, for the ground level's tabulated quadrupole moment Q of +547 mb (Stone, IAEA, INDC(NDS)-0833, 2021).", "At Au the isomer shift comes out as +2.83 mm/s.", "By Löwdin's projections in the DFT code, Au's d orbitals hold 9.69 electrons, and dxy + dx²−y² − (dxz + dyz)/2 − dz² is −0.02, with z along the axis of Vzz. These counts move charge from anions to cations, so they compare only between sites with like neighbours, and to about 0.03 electron. A positive imbalance makes Vzz more positive, but uneven p orbitals, which aren't counted, often outweigh it.", "The isomer shift is against a source in Pt, from the density at the nucleus by a straight line that is fitted to the measured shifts of 12 sites. It misses those by nearly a fifth of their range, so the shift isn't given as a value."]}, "run_times": {"this_property": ["r²SCAN single point with electric field gradients (7 atoms, 4,056 k-points): 3.3 min on 4 vCPUs (Intel Xeon).", "r²SCAN single point with electric field gradients on a coarser k-mesh as a check (7 atoms, 1,800 k-points): 55 s on 4 vCPUs (Intel Xeon).", "r²SCAN single point (7 atoms, 882 k-points): 35 s on 4 vCPUs (AMD EPYC).", "Together these used 19 vCPU-minutes."]}}